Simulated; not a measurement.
{"formula": "RbLa2C6O6N6Cl", "space_group": "P6_3/m", "property": "effective masses", "method": {"name": "r²SCAN without spin–orbit coupling or phonons, as the bare bands' conductivity masses, averaged over each edge's carriers at 300 K", "program": "The DFT code and BoltzTraP2 26.3.1"}, "notes": ["A carrier's mass is the harmonic mean over directions.", "The distance to the next band is the least at one k-point, among the states within 0.1 eV of the edge.", "A density-of-states mass gives the effective density of states at 300 K, and can lie under the conductivity mass where a band isn't parabolic.", "Values are capped at 50 mₑ. A heavier mass is only rough, and the interpolation's noise can make it far too light.", "Coordinates of k are in the reciprocal axes of the conventional cell.", "The remaining notes are on the crystal's structure and ground state.", "The gap in r²SCAN is typically 20 to 30% too narrow, by our tests."], "caution": "Some of these results are doubtful; see the notes after them.", "structure": {"cell": {"a": 6.788, "c": 14.672}, "sites": [["Rb", "2c", "1/3", "2/3", 0.25], ["La", "4f", "1/3", "2/3", 0.5517], ["C", "12i", 0.0456, 0.2131, 0.0958], ["O", "12i", 0.0807, 0.4158, 0.0834], ["N", "12i", 0.0465, 0.2214, 0.5991], ["Cl", "2d", "2/3", "1/3", 0.25]], "relaxed_in": "r²SCAN", "starting_structure": "a calculated one from the Materials Project"}, "values": {"electron_mass_mₑ": 37, "electron_masses_by_direction_mₑ": {"in the ab plane": 30, "along c": "over 50"}, "electron_density_of_states_mass_mₑ": 26, "effective_density_of_conduction_states_at_300_K_per_cm3": 3.3e+21, "conduction_bottom_at": "near k = (0.33, 0.06, 0)", "distance_to_the_next_conduction_band_eV": 0.0, "hole_mass_mₑ": 5.9, "hole_masses_by_direction_mₑ": {"in the ab plane": 5.1, "along c": 9.1}, "hole_density_of_states_mass_mₑ": 7.1, "effective_density_of_valence_states_at_300_K_per_cm3": 4.8e+20, "valence_top_at": "Γ", "distance_to_the_next_valence_band_eV": 0.0}, "ground_state": {"method": "r²SCAN", "program": "dft", "energy_above_hull_meV_per_atom": 11, "magnetic_order": "none"}, "notes_on_the_results": {"notes": ["Electrons, whose edge lies at a point near k = (0.33, 0.06, 0): 29.7 mₑ in the ab plane and 77 along c, with a harmonic mean of 37.4. Their density-of-states mass, with all bands and valleys, is 25.8 mₑ. At the edge's own wavevector, the next band lies 0.03 eV higher. Among the states within 0.1 eV of the edge, that vertical distance falls to zero.", "Two bands meet at the valence top, to within 5 meV.", "HSE06 puts the conduction bottom at H, so the electrons' masses may differ from these.", "With spin–orbit coupling the conduction bottom is at Γ, so the electrons' masses may differ from these."], "on_the_method": {"known_error": "We have no test on bands as narrow as its electrons' and holes', whose masses depend strongly on the functional, and whose real carriers often hop as small polarons."}}, "run_times": {"this_property": ["r²SCAN single point with band energies, 5 runs (44 atoms, 32 k-points): from 15 s (bands at 16 k-points) to 1.7 min (bands at 320 k-points) on 16 vCPUs (AMD EPYC), summing to 4.0 min.", "r²SCAN single point with band energies (44 atoms, 32 k-points, bands at 1 k-point): 20 s on 4 vCPUs (AMD EPYC).", "BoltzTraP2, band interpolation and Boltzmann transport (44 atoms, 36 bands, 87 irreducible k-points): 7 s on 4 vCPUs (Intel Xeon).", "Together these used 66 vCPU-minutes."]}}